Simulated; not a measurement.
{"formula": "C9H13ClNO2P", "space_group": "P-1", "property": "band gap under pressure", "method": {"name": "r²SCAN+rVV10, from cells of slightly less and more volume with the shape and atoms relaxed, at 0 K", "program": "dft", "known_error": "In our tests of r²SCAN on nine mostly stiff crystals without moments, the gap's dE/d ln V was on average 1.0 eV from the measured one and its dE/dP 7 meV per GPa, though a soft crystal's error per GPa can be many times that."}, "notes": ["Its molecules, chains or layers are only weakly bound to one another, so the modulus, and any slope per GPa, is rough.", "The remaining notes are on the crystal's structure and ground state.", "In a crystal of molecules, the gap in r²SCAN+rVV10 was typically 35 to 45% narrower than by G₀W₀ in our tests."], "caution": "Some of these results are doubtful; see the notes after them.", "values": {"gap_slope_with_pressure_meV_per_GPa": -91.2, "gap_slope_with_log_volume_eV": 0.85, "least_direct_gap_slope_with_log_volume_eV": 0.78, "hydrostatic_bulk_modulus_GPa": 9.4}, "structure": {"cell": {"a": 5.991, "b": 6.738, "c": 14.091, "alpha": 99.63, "beta": 97.42, "gamma": 104.73}, "sites": [["C", "2i", 0.0089, 0.2648, 0.1031], ["C", "2i", 0.1398, 0.343, 0.6385], ["C", "2i", 0.2226, 0.5272, 0.6055], ["C", "2i", 0.3015, 0.2575, 0.6833], ["C", "2i", 0.3807, 0.4679, 0.3387], ["C", "2i", 0.3746, 0.805, 0.8459], ["C", "2i", 0.4506, 0.1783, 0.4198], ["C", "2i", 0.4589, 0.6499, 0.3041], ["C", "2i", 0.4619, 0.6234, 0.6155], ["H", "2i", 0.0465, 0.7325, 0.3701], ["H", "2i", 0.0345, 0.4339, 0.1234], ["H", "2i", 0.0721, 0.7891, 0.9745], ["H", "2i", 0.0984, 0.5985, 0.5719], ["H", "2i", 0.1787, 0.2336, 0.1145], ["H", "2i", 0.1934, 0.3928, 0.328], ["H", "2i", 0.346, 0.0528, 0.3588], ["H", "2i", 0.3382, 0.7192, 0.2666], ["H", "2i", 0.3554, 0.638, 0.8224], ["H", "2i", 0.3391, 0.1996, 0.4741], ["H", "2i", 0.4043, 0.8722, 0.547], ["H", "2i", 0.4623, 0.8568, 0.9226], ["H", "2i", 0.4827, 0.8912, 0.8016], ["P", "2i", 0.1161, 0.0605, 0.8118], ["O", "2i", 0.1164, 0.9049, 0.1904], ["O", "2i", 0.2253, 0.0694, 0.7151], ["N", "2i", 0.1414, 0.8382, 0.8348], ["Cl", "2i", 0.3612, 0.2957, 0.9131]], "relaxed_in": "r²SCAN+rVV10", "starting_structure": "a measured one from the Crystallography Open Database"}, "ground_state": {"method": "r²SCAN+rVV10", "program": "dft", "energy_above_hull_meV_per_atom": 168, "band_gap_eV": 4.4, "magnetic_order": "none"}, "notes_on_the_results": {"notes": ["With 2% less and more volume (steps of 0.02 in ln V), and the shape and atoms relaxed, the pressure changes by +0.20 and −0.17 GPa, which is a bulk modulus of 9.4 GPa. Each 1% of volume changes a by 0.34%, b by 0.29% and c by 0.26%, and the angles too.", "The r²SCAN+rVV10 gap changes by −18 meV when squeezed and by +16 meV when stretched, so dE/d ln V is 0.85 eV and dE/dP is −91.2 meV per GPa.", "The least direct gap changes by −16 meV when squeezed and by +15 meV when stretched, so its dE/d ln V is 0.78 eV and its dE/dP is −82.9 meV per GPa.", "A slope of under 1 eV in the volume is within the method's error, so even its sign is unsure."]}, "run_times": {"this_property": ["r²SCAN+rVV10 relaxation in a fixed cell, 11 runs (54 atoms, 84 k-points): from 27 s (6 steps) to 2.5 min (9 steps) on 16 vCPUs, summing to 14 min.", "r²SCAN+rVV10 single point with band energies, 3 runs (54 atoms, 24 k-points, bands at 63 k-points): 9 to 31 s each on 16 vCPUs, summing to 52 s.", "Together these used 4.0 vCPU-hours."]}}